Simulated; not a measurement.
{"formula": "YPt4Ga2Al", "space_group": "R-3m", "property": "electric field gradients and quadrupole couplings", "method": {"name": "r²SCAN", "program": "dft", "known_error": "These runs use's own PAW data, which differ from the ground state's."}, "notes": ["The gradients are for atoms at rest. Vzz is the tensor's principal value of largest size. A coupling is the size of eQVzz/h, for the isotope's tabulated quadrupole moment Q (Stone, IAEA, INDC(NDS)-0833, 2021). A site's number counts its element's sites in the structure's order.", "Spin–orbit coupling is left out, which can move the gradients at and beside Pt. In our tests it moved some heavy elements' by next to nothing, and Bi's in Bi₂Se₃ by over half."], "caution": "Some of these results are doubtful; see the notes after them.", "values": {"sites": {"Y": {"Vzz_1e21_V_per_m2": -0.44, "asymmetry": 0.0}, "Pt1": {"Vzz_1e21_V_per_m2": 2.61, "asymmetry": 0.0, "Vzz_axis": "along c (towards a neighbouring Ga)"}, "Pt2": {"Vzz_1e21_V_per_m2": 2.19, "asymmetry": 0.0, "Vzz_axis": "along c (towards a neighbouring Al)"}, "Ga": {"Vzz_1e21_V_per_m2": 10.0, "asymmetry": 0.0, "isotope": "69Ga", "quadrupole_coupling_size_MHz": 41.4, "highest_NQR_line_MHz": 20.7}, "Al": {"Vzz_1e21_V_per_m2": -0.2, "asymmetry": 0.0, "isotope": "27Al", "quadrupole_coupling_size_MHz": 0.724, "highest_NQR_line_MHz": 0.217}}}, "structure": {"cell": {"a": 4.262, "c": 25.743}, "sites": [["Y", "3a", 0, 0, 0], ["Pt", "6c", 0, 0, 0.136], ["Pt", "6c", 0, 0, 0.4037], ["Ga", "6c", 0, 0, 0.2484], ["Al", "3b", 0, 0, 0.5]], "relaxed_in": "r²SCAN", "starting_structure": "a calculated one from the Alexandria database"}, "ground_state": {"method": "r²SCAN", "program": "dft", "energy_above_hull_meV_per_atom": 52, "magnetic_order": "none"}, "notes_on_the_results": {"notes": ["At Pt1, a coarser mesh of k-points changes the gradient by 7%.", "At Pt2, a coarser mesh of k-points changes the gradient by 8%.", "By Löwdin's projections in the DFT code, Pt1's d orbitals hold 9.05 electrons, and dxy + dx²−y² − (dxz + dyz)/2 − dz² is −0.03, with z along the axis of Vzz; Pt2's d orbitals hold 9.01 electrons, and dxy + dx²−y² − (dxz + dyz)/2 − dz² is −0.10, with z along the axis of Vzz. These counts move charge from anions to cations, so they compare only between sites with like neighbours, and to about 0.03 electron. A positive imbalance makes Vzz more positive, but uneven p orbitals, which aren't counted, often outweigh it.", "The gradient at Pt1 and Pt2 is what is left of large parts that cancel.", "At Y, Ga and Al, a coarser mesh of k-points may change the gradient by up to a quarter, or by 0.04 × 10²¹ V/m² where it is small.", "We haven't compared a gradient at Pt1 and Pt2 with measurement, so the known error doesn't cover it."]}, "run_times": {"this_property": ["r²SCAN single point with electric field gradients (8 atoms, 3,200 k-points): 92 s on 4 vCPUs (Intel Xeon).", "r²SCAN single point with electric field gradients on a coarser k-mesh as a check (8 atoms, 1,350 k-points): 24 s on 4 vCPUs (Intel Xeon).", "r²SCAN single point (8 atoms, 722 k-points): 24 s on 4 vCPUs (AMD EPYC).", "Together these used 9.3 vCPU-minutes."]}}